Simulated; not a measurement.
{"material": "Ba(110) on ReB₂(10−10) (rhenium diboride structure)", "family": "metal films on borides", "design": {"metal": "Ba(110)", "substrate": "ReB2(10-10)"}, "interface": "Ba(110) on ReB₂(10−10) (rhenium diboride structure)", "metal_structure": "bcc", "model": "A clean film on a clean face, at 0 K. It is strained to a common cell with at least six of its atoms to a layer, and never to a smaller one or a multiple of that, even where the two lattices match, so it usually meets the face at many different sites. The work of adhesion is the work to part them, or twice the metal's surface energy if that is less. The contact angle follows from it by the Young–Dupré equation.", "method": "r²SCAN+rVV10 with PAW at 450 eV, in the DFT code. The learned potential PET-MAD searched for the face's reconstruction and the film's placing, and DFT relaxed the lowest that it found, with the ceramic's lower half held and the film's outer layers rigid. There is no dipole correction. Each material's crystal and surface energy, and an insulator's band edges, were calculated once beforehand, and aren't among this design's timed runs.", "check_against_measurements": {"summary": "The work of adhesion was compared with published wetting, mostly read at second hand (Samsonov 1973, Passerone 2006 and 2007, and others). Nearly all is of liquid drops, whose works were divided by 0.78, the median ratio of the liquids' measured tensions to the calculated surface energies. On 18 pairs, changes were 1.21 J/m² off, against 1.36 for predicting none. All 18 were calculated to wet fully, though 13 were measured at over 90°, perhaps on oxidised faces. Each value is then twice the metal's surface energy, whatever the substrate. With one disputed pair, Cu on TiB₂, the method is no better than predicting no change. The height is unchecked. Those pairs are all on TiB₂, ZrB₂ and HfB₂, so the other borides are unchecked, as are films of Sb, Bi and compounds.", "properties": {"work of adhesion": {"bar": "missed, with an error in a change of 1.21 J/m² where at most 0.45 was allowed, and 55% of signs right where 80% were needed", "least_change_taken_as_resolved": "1.3 J/m²"}}}, "work_of_adhesion_J_per_m2": 0.8, "work_to_part_J_per_m2": 2.42, "work_to_part_before_sides_relax_J_per_m2": 2.57, "work_to_part_by_PET_MAD_J_per_m2": 2.1, "given_back_as_sides_relax_J_per_m2": {"film": 0.09, "ceramic": 0.06}, "contact_angle_degrees": 0, "metal_surface_energy_J_per_m2": 0.4, "ceramic_surface_energy_mean_of_both_faces_J_per_m2": 3.74, "first_layer_above_highest_ceramic_atom_angstrom": 2.49, "first_layer_to_nearest_ceramic_atom": {"Ba–Re": {"least_angstrom": 3.26, "mean_angstrom": 3.33, "film_atoms": 6, "film_atoms_near_the_least": 6, "near_means_within_angstrom": 0.35}, "Ba–B": {"least_angstrom": 2.77, "mean_angstrom": 2.85, "film_atoms": 6, "film_atoms_near_the_least": 6, "near_means_within_angstrom": 0.35}}, "in_the_top_angstrom_of_a_cell_of_the_bare_face": "2 Re and 4 B", "area_angstrom2": 108.0, "film_principal_strains": [0.0527, -0.036], "angle_as_laid_between_film_shortest_in_plane_bond_and_face_shortest_repeat_degrees": 57.1, "k_mesh": [4, 2, 1], "crystals": ["ReB₂ is indexed in P63/mmc, with a = 2.897 Å, c = 7.457 Å, as DFT relaxed it. It started from the Crystallography Open Database's entry 2310090, which PET-MAD relaxed first."], "structure_relaxed_by_PET_MAD": {"cell_angstrom": [[0.0, 7.457, 0.0], [-14.486, 0.0, 0.0], [0.0, 0.0, 32.81]], "elements": ["Re", "Re", "Re", "Re", "Re", "B", "B", "B", "B", "B", "B", "B", "B", "B", "B", "Re", "Re", "Re", "Re", "Re", "B", "B", "B", "B", "B", "B", "B", "B", "B", "B", "Re", "Re", "Re", "Re", "Re", "B", "B", "B", "B", "B", "B", "B", "B", "B", "B", "Re", "Re", "Re", "Re", "Re", "B", "B", "B", "B", "B", "B", "B", "B", "B", "B", "Re", "Re", "Re", "Re", "Re", "B", "B", "B", "B", "B", "B", "B", "B", "B", "B", "Re", "Re", "Re", "Re", "Re", "B", "B", "B", "B", "B", "B", "B", "B", "B", "B", "Re", "Re", "Re", "Re", "Re", "B", "B", "B", "B", "B", "B", "B", "B", "B", "B", "Re", "Re", "Re", "Re", "Re", "B", "B", "B", "B", "B", "B", "B", "B", "B", "B", "Ba", "Ba", "Ba", "Ba", "Ba", "Ba", "Ba", "Ba", "Ba", "Ba", "Ba", "Ba", "Ba", "Ba", "Ba", "Ba", "Ba", "Ba", "Ba", "Ba", "Ba", "Ba", "Ba", "Ba"], "positions_angstrom": [[-11.588, 1.864, 5.502], [-8.69, 1.864, 5.502], [-5.793, 1.864, 5.502], [-2.896, 1.864, 5.502], [-14.485, 1.864, 5.502], [-11.588, 4.072, 5.5], [-8.69, 4.072, 5.5], [-5.793, 4.072, 5.5], [-2.896, 4.072, 5.5], [-14.485, 4.072, 5.5], [-11.588, 7.113, 5.502], [-8.69, 7.113, 5.502], [-5.793, 7.113, 5.502], [-2.896, 7.113, 5.502], [-14.485, 7.113, 5.502], [-10.14, 5.592, 6.213], [-7.242, 5.592, 6.213], [-4.345, 5.592, 6.213], [-1.448, 5.592, 6.213], [-13.037, 5.592, 6.213], [-10.139, 3.374, 6.113], [-7.242, 3.374, 6.113], [-4.345, 3.374, 6.113], [-1.447, 3.374, 6.113], [-13.036, 3.374, 6.113], [-10.139, 0.354, 6.113], [-7.242, 0.354, 6.113], [-4.345, 0.354, 6.113], [-1.447, 0.354, 6.113], [-13.036, 0.354, 6.113], [-10.14, 1.864, 7.865], [-7.243, 1.864, 7.865], [-4.346, 1.864, 7.865], [-1.448, 1.864, 7.865], [-13.037, 1.864, 7.865], [-10.14, 4.079, 7.872], [-7.243, 4.079, 7.872], [-4.346, 4.079, 7.872], [-1.448, 4.079, 7.872], [-13.037, 4.079, 7.872], [-10.14, 7.106, 7.872], [-7.243, 7.106, 7.872], [-4.346, 7.106, 7.872], [-1.448, 7.106, 7.872], [-13.037, 7.106, 7.872], [-11.589, 5.593, 8.704], [-8.692, 5.593, 8.704], [-5.794, 5.593, 8.704], [-2.897, 5.593, 8.704], [0.0, 5.593, 8.704], [-11.589, 3.37, 8.704], [-8.692, 3.37, 8.704], [-5.794, 3.37, 8.704], [-2.897, 3.37, 8.704], [0.0, 3.37, 8.704], [-11.589, 0.358, 8.704], [-8.692, 0.358, 8.704], [-5.794, 0.358, 8.704], [-2.897, 0.358, 8.704], [0.0, 0.358, 8.704], [-11.587, 1.864, 10.402], [-8.69, 1.862, 10.402], [-5.793, 1.86, 10.402], [-2.896, 1.861, 10.403], [0.002, 1.863, 10.403], [-11.589, 4.093, 10.383], [-8.69, 4.091, 10.384], [-5.794, 4.088, 10.386], [-2.899, 4.089, 10.386], [0.0, 4.092, 10.384], [-11.587, 7.096, 10.385], [-8.691, 7.095, 10.383], [-5.794, 7.091, 10.383], [-2.897, 7.093, 10.384], [-0.001, 7.095, 10.384], [-10.139, 5.595, 11.209], [-7.242, 5.586, 11.212], [-4.345, 5.584, 11.213], [-1.448, 5.593, 11.21], [-13.036, 5.59, 11.205], [-10.142, 3.394, 11.204], [-7.241, 3.384, 11.221], [-4.348, 3.382, 11.226], [-1.447, 3.392, 11.206], [-13.037, 3.389, 11.218], [-10.138, 0.343, 11.223], [-7.244, 0.335, 11.21], [-4.344, 0.334, 11.209], [-1.45, 0.34, 11.221], [-13.038, 0.335, 11.203], [-10.137, 1.867, 12.874], [-7.239, 1.858, 12.882], [-4.347, 1.856, 12.887], [-1.445, 1.863, 12.87], [-13.036, 1.865, 12.867], [-10.144, 4.103, 12.902], [-7.23, 4.082, 12.946], [-4.356, 4.076, 12.953], [-1.442, 4.097, 12.905], [-13.037, 4.073, 12.942], [-10.131, 7.109, 12.951], [-7.253, 7.078, 12.927], [-4.335, 7.073, 12.922], [-1.452, 7.107, 12.949], [-13.037, 7.089, 12.897], [-11.593, 5.59, 13.661], [-8.696, 5.595, 13.681], [-5.792, 5.57, 13.687], [-2.888, 5.59, 13.678], [-14.478, 5.588, 13.663], [-11.57, 3.386, 13.61], [-8.706, 3.401, 13.534], [-5.799, 3.359, 13.701], [-2.878, 3.393, 13.559], [-14.501, 3.387, 13.612], [-11.605, 0.332, 13.57], [-8.675, 0.348, 13.656], [-5.792, 0.305, 13.477], [-2.912, 0.341, 13.639], [-14.467, 0.33, 13.576], [-7.986, 3.656, 16.201], [-10.399, 7.479, 16.153], [-13.029, 3.702, 16.136], [-15.758, 7.511, 16.134], [-18.308, 3.737, 16.198], [-5.89, 7.707, 16.157], [-5.876, 2.731, 20.195], [-8.254, 6.465, 20.168], [-10.667, 2.743, 20.14], [-13.112, 6.493, 20.098], [-15.564, 2.756, 20.118], [-17.978, 6.48, 20.173], [-8.291, 2.749, 23.768], [-10.705, 6.478, 23.768], [-13.119, 2.749, 23.768], [-15.534, 6.478, 23.768], [-17.948, 2.749, 23.768], [-5.876, 6.478, 23.768], [-5.876, 2.749, 27.31], [-8.291, 6.478, 27.31], [-10.705, 2.749, 27.31], [-13.119, 6.478, 27.31], [-15.534, 2.749, 27.31], [-17.948, 6.478, 27.31]]}, "structure_relaxed_by_DFT": {"cell_angstrom": [[0.0, 7.457, 0.0], [-14.486, 0.0, 0.0], [0.0, 0.0, 32.81]], "elements": ["Re", "Re", "Re", "Re", "Re", "B", "B", "B", "B", "B", "B", "B", "B", "B", "B", "Re", "Re", "Re", "Re", "Re", "B", "B", "B", "B", "B", "B", "B", "B", "B", "B", "Re", "Re", "Re", "Re", "Re", "B", "B", "B", "B", "B", "B", "B", "B", "B", "B", "Re", "Re", "Re", "Re", "Re", "B", "B", "B", "B", "B", "B", "B", "B", "B", "B", "Re", "Re", "Re", "Re", "Re", "B", "B", "B", "B", "B", "B", "B", "B", "B", "B", "Re", "Re", "Re", "Re", "Re", "B", "B", "B", "B", "B", "B", "B", "B", "B", "B", "Re", "Re", "Re", "Re", "Re", "B", "B", "B", "B", "B", "B", "B", "B", "B", "B", "Re", "Re", "Re", "Re", "Re", "B", "B", "B", "B", "B", "B", "B", "B", "B", "B", "Ba", "Ba", "Ba", "Ba", "Ba", "Ba", "Ba", "Ba", "Ba", "Ba", "Ba", "Ba", "Ba", "Ba", "Ba", "Ba", "Ba", "Ba", "Ba", "Ba", "Ba", "Ba", "Ba", "Ba"], "positions_angstrom": [[-11.588, 1.864, 5.502], [-8.69, 1.864, 5.502], [-5.793, 1.864, 5.502], [-2.896, 1.864, 5.502], [-14.485, 1.864, 5.502], [-11.588, 4.072, 5.5], [-8.69, 4.072, 5.5], [-5.793, 4.072, 5.5], [-2.896, 4.072, 5.5], [-14.485, 4.072, 5.5], [-11.588, 7.113, 5.502], [-8.69, 7.113, 5.502], [-5.793, 7.113, 5.502], [-2.896, 7.113, 5.502], [-14.485, 7.113, 5.502], [-10.14, 5.592, 6.213], [-7.242, 5.592, 6.213], [-4.345, 5.592, 6.213], [-1.448, 5.592, 6.213], [-13.037, 5.592, 6.213], [-10.139, 3.374, 6.113], [-7.242, 3.374, 6.113], [-4.345, 3.374, 6.113], [-1.447, 3.374, 6.113], [-13.036, 3.374, 6.113], [-10.139, 0.354, 6.113], [-7.242, 0.354, 6.113], [-4.345, 0.354, 6.113], [-1.447, 0.354, 6.113], [-13.036, 0.354, 6.113], [-10.14, 1.864, 7.865], [-7.243, 1.864, 7.865], [-4.346, 1.864, 7.865], [-1.448, 1.864, 7.865], [-13.037, 1.864, 7.865], [-10.14, 4.079, 7.872], [-7.243, 4.079, 7.872], [-4.346, 4.079, 7.872], [-1.448, 4.079, 7.872], [-13.037, 4.079, 7.872], [-10.14, 7.106, 7.872], [-7.243, 7.106, 7.872], [-4.346, 7.106, 7.872], [-1.448, 7.106, 7.872], [-13.037, 7.106, 7.872], [-11.589, 5.593, 8.704], [-8.692, 5.593, 8.704], [-5.794, 5.593, 8.704], [-2.897, 5.593, 8.704], [0.0, 5.593, 8.704], [-11.589, 3.37, 8.704], [-8.692, 3.37, 8.704], [-5.794, 3.37, 8.704], [-2.897, 3.37, 8.704], [0.0, 3.37, 8.704], [-11.589, 0.358, 8.704], [-8.692, 0.358, 8.704], [-5.794, 0.358, 8.704], [-2.897, 0.358, 8.704], [0.0, 0.358, 8.704], [-11.587, 1.864, 10.421], [-8.69, 1.863, 10.423], [-5.794, 1.863, 10.423], [-2.897, 1.863, 10.422], [-0.0, 1.864, 10.42], [-11.589, 4.089, 10.385], [-8.69, 4.089, 10.384], [-5.793, 4.085, 10.386], [-2.897, 4.088, 10.385], [0.003, 4.089, 10.385], [-11.586, 7.097, 10.386], [-8.692, 7.097, 10.386], [-5.794, 7.094, 10.383], [-2.894, 7.096, 10.386], [-0.0, 7.096, 10.385], [-10.139, 5.599, 11.219], [-7.242, 5.588, 11.214], [-4.345, 5.586, 11.213], [-1.446, 5.598, 11.218], [-13.036, 5.587, 11.22], [-10.14, 3.382, 11.216], [-7.24, 3.376, 11.232], [-4.347, 3.374, 11.234], [-1.446, 3.38, 11.215], [-13.036, 3.374, 11.236], [-10.137, 0.354, 11.238], [-7.244, 0.347, 11.222], [-4.343, 0.346, 11.218], [-1.448, 0.353, 11.236], [-13.037, 0.347, 11.215], [-10.142, 1.875, 12.908], [-7.243, 1.857, 12.91], [-4.343, 1.854, 12.908], [-1.444, 1.874, 12.905], [-13.037, 1.852, 12.904], [-10.152, 4.108, 12.915], [-7.22, 4.083, 12.951], [-4.366, 4.078, 12.957], [-1.435, 4.107, 12.913], [-13.036, 4.077, 12.96], [-10.125, 7.108, 12.966], [-7.262, 7.085, 12.93], [-4.325, 7.08, 12.922], [-1.456, 7.106, 12.963], [-13.038, 7.076, 12.914], [-11.589, 5.592, 13.635], [-8.687, 5.595, 13.635], [-5.793, 5.587, 13.625], [-2.898, 5.592, 13.633], [-14.484, 5.591, 13.636], [-11.566, 3.396, 13.63], [-8.706, 3.416, 13.525], [-5.797, 3.374, 13.715], [-2.877, 3.411, 13.536], [-14.506, 3.397, 13.622], [-11.609, 0.323, 13.58], [-8.668, 0.344, 13.689], [-5.79, 0.303, 13.489], [-2.919, 0.339, 13.668], [-14.464, 0.323, 13.593], [-8.01, 3.723, 16.222], [-10.456, 7.419, 16.193], [-13.062, 3.689, 16.169], [-15.713, 7.435, 16.18], [-18.194, 3.729, 16.21], [-5.929, 7.523, 16.242], [-5.876, 2.825, 20.172], [-8.274, 6.546, 20.205], [-10.676, 2.817, 20.155], [-13.116, 6.55, 20.157], [-15.552, 2.818, 20.158], [-17.965, 6.551, 20.191], [-8.285, 2.772, 23.778], [-10.699, 6.5, 23.778], [-13.114, 2.772, 23.778], [-15.528, 6.5, 23.778], [-17.942, 2.772, 23.778], [-5.871, 6.5, 23.778], [-5.871, 2.772, 27.32], [-8.285, 6.5, 27.32], [-10.699, 2.772, 27.32], [-13.114, 6.5, 27.32], [-15.528, 2.772, 27.32], [-17.942, 6.5, 27.32]]}, "work_of_adhesion_is_capped": "The calculated work to part is larger than the metal's own work of cohesion, so the work of adhesion is the latter. The work to part is the interface's, and a margin of under about 0.1 J/m² doesn't settle which would break first.", "run_times": ["search of a film's placings with PET-MAD (144 atoms): 157 s on 16 vCPUs (AMD EPYC).", "r²SCAN+rVV10 relaxation of a slab, 5 runs (24 to 144 atoms): 53 to 541 s each on 16 vCPUs (AMD EPYC, Intel Xeon)."]}